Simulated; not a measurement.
{"formula": "C13H10CuN2O6", "space_group": "P-1", "property": "relaxed structure and formation energy", "method": {"name": "r²SCAN+rVV10", "program": "dft", "known_error": "On molecular and organic crystals with hydrogen in our tests, none with a Hubbard U, it put 14 formation energies 0.1 eV per atom below their measured enthalpies, and made volumes 5% too small, on average. Its competing phases and elements may have used any of our builds. Put on one zero, their energies agreed within 0.13 meV per atom in nine of ten, but about one magnetic run in fifty ended in another state."}, "notes": ["The hull is built from a list of measured and predicted phases of these elements, in the same method. Most of those were relaxed by a learned potential and then loosely by DFT, which in a few left the potential's cell as it was.", "In our tests the cohesive energies of 22 transition metals missed by 0.4 eV per atom on average, and a compound carries its elements' errors in proportion.", "The formation energy leaves out zero-point energy, which matters with so much hydrogen.", "The cohesive energy is relative to free atoms, and not to free molecules.", "An organic compound can lie far above the hull and still keep, since its bonds change only over high barriers.", "The groups are judged by their atoms' distances, and leave out bonds to metals.", "A label such as N1 counts that element's sites, in the structure's order.", "The formation energy is relative to N₂ molecules, H₂ molecules, fcc Cu, graphite and O₂ molecules.", "Our list of phases has no other structure of this formula, so none was compared.", "r²SCAN binds monovalent Cu in oxides too weakly against divalent Cu and the metal, by about 0.1 eV for each Cu atom in our test against measurement. So it makes Cu₂O unstable against CuO and Cu, though the real one is stable.", "Without a U, the gap in r²SCAN+rVV10 of a compound with moments on an open d shell can be several times too narrow.", "r²SCAN+rVV10 can choose the wrong magnetic order, or give one to a crystal that really has none."], "caution": "Some of these results are doubtful; see the notes after them.", "values": {"formation_energy_eV_per_atom": -0.38, "energy_above_hull_meV_per_atom": 223, "cohesive_energy_eV_per_atom": 5.2, "band_gap_eV": 1.78, "gap_is_direct": false, "least_direct_gap_eV": 2.18, "density_g_per_cm3": 2.02, "volume_Å3_per_atom": 9.08, "magnetic_order": "ferromagnetic", "kind_of_order_is_decided_in_this_method": false, "net_moment_μB_per_formula_unit": 1.0, "covalent_groups_of_non_metals_per_formula_unit": {"C10H8N2": 1, "C3H2O6": 1}, "dimensions_of_bonding": 0, "is_polar": false, "nearest_neighbours_Å": {"H–O": 0.98, "H–C": 1.08, "C–O": 1.23, "N–C": 1.33, "Cu–O": 1.94}, "neighbours": {"N1 and N2": "2 C at 1.33 to 1.35 Å (120° apart) and 1 Cu at 1.97 to 1.98 Å", "H1, H2, H3, H4, H5, H6, H8 and H9": "1 C at 1.08 Å", "H7": "1 O at 0.99 Å, facing 1 O at 1.69 Å (O–H···O 167°)", "H10": "1 O at 0.98 Å, facing 1 O at 1.82 Å (O–H···O 162°)", "Cu": "4 O (2 at 1.94 to 1.97 and 2 at 2.50 to 2.64 Å) and 2 N at 1.97 and 1.98 Å", "C1, C2, C4, C6, C8 and C9": "1 H at 1.08 Å and 2 C at 1.39 Å (C–C–C 119°)", "C3 and C7": "1 N at 1.35 Å and 2 C at 1.39 to 1.46 Å", "C5 and C10": "1 H at 1.08 Å, 1 N at 1.33 Å and 1 C at 1.39 Å (N–C–C 122°)", "C11 and C13": "2 O at 1.23 to 1.28 Å (124 to 125° apart) and 1 C at 1.55 to 1.56 Å", "C12": "2 O at 1.37 and 1.42 Å and 2 C at 1.55 and 1.56 Å", "O1": "1 H at 0.99 Å, 1 C at 1.42 Å and 1 Cu at 2.64 Å (C–O–Cu 86°)", "O2 and O5": "1 C at 1.23 to 1.24 Å", "O3": "1 C at 1.28 Å and 2 Cu at 1.97 and 2.50 Å", "O4": "1 C at 1.27 Å and 1 Cu at 1.94 Å (C–O–Cu 120°)", "O6": "1 H at 0.98 Å and 1 C at 1.37 Å"}, "shortest_distances_of_other_pairs_Å": {"Cu–C": 2.8, "Cu–Cu": 3.51}, "lowest_mixture_of_other_formulas": [{"formula": "NH4HCO3", "space_group": "Pccn", "share_of_atoms": 0.625, "formation_energy_eV_per_atom": -0.965, "structure_is_from": "the Materials Project"}, {"formula": "C", "share_of_atoms": 0.344}, {"formula": "Cu", "share_of_atoms": 0.031}], "energy_above_that_mixture_meV_per_atom": 223}, "structure": {"cell": {"a": 8.257, "b": 9.179, "c": 9.437, "alpha": 117.89, "beta": 107.68, "gamma": 94.57}, "sites": [["N", "2i", 0.1577, 0.3916, 0.2873], ["N", "2i", 0.2558, 0.1233, 0.1186], ["H", "2i", 0.0047, 0.1189, 0.7607], ["H", "2i", 0.0776, 0.3231, 0.5976], ["H", "2i", 0.1396, 0.7188, 0.1055], ["H", "2i", 0.1437, 0.8856, 0.627], ["H", "2i", 0.1811, 0.5836, 0.5259], ["H", "2i", 0.2345, 0.4766, 0.9204], ["H", "2i", 0.2742, 0.0554, 0.4969], ["H", "2i", 0.3369, 0.7942, 0.8147], ["H", "2i", 0.4069, 0.9594, 0.1338], ["H", "2i", 0.4809, 0.3206, 0.905], ["Cu", "2i", 0.3477, 0.2984, 0.3692], ["C", "2i", 0.0356, 0.427, 0.6817], ["C", "2i", 0.0687, 0.6473, 0.9656], ["C", "2i", 0.0732, 0.3078, 0.1126], ["C", "2i", 0.094, 0.0799, 0.8387], ["C", "2i", 0.1055, 0.5213, 0.3877], ["C", "2i", 0.1234, 0.5126, 0.8608], ["C", "2i", 0.1402, 0.1654, 0.0173], ["C", "2i", 0.1686, 0.9477, 0.7642], ["C", "2i", 0.2785, 0.8987, 0.8681], ["C", "2i", 0.3198, 0.9904, 0.0461], ["C", "2i", 0.4207, 0.8045, 0.4323], ["C", "2i", 0.4612, 0.2632, 0.6733], ["C", "2i", 0.4805, 0.4548, 0.7332], ["O", "2i", 0.2821, 0.179, 0.5572], ["O", "2i", 0.2961, 0.8569, 0.3786], ["O", "2i", 0.4267, 0.4874, 0.6115], ["O", "2i", 0.4626, 0.8007, 0.5715], ["O", "2i", 0.453, 0.436, 0.1106], ["O", "2i", 0.49, 0.7625, 0.1893]], "relaxed_in": "r²SCAN+rVV10", "before_relaxation": {"source": "a measured one from the Crystallography Open Database", "space_group": "P-1", "cell": {"a": 8.496, "b": 9.331, "c": 9.685, "alpha": 118.07, "beta": 109.61, "gamma": 91.6}, "sites": [["N", "2i", 0.1641, 0.3945, 0.2917], ["N", "2i", 0.2671, 0.1302, 0.1294], ["H", "2i", 0.0088, 0.1054, 0.7858], ["H", "2i", 0.0634, 0.3334, 0.613], ["H", "2i", 0.1211, 0.701, 0.0742], ["H", "2i", 0.1299, 0.8833, 0.6649], ["H", "2i", 0.1701, 0.5813, 0.5046], ["H", "2i", 0.2101, 0.4749, 0.9051], ["H", "2i", 0.2775, 0.093, 0.513], ["H", "2i", 0.3236, 0.8082, 0.8368], ["H", "2i", 0.4071, 0.966, 0.1272], ["H", "2i", 0.496, 0.3172, 0.886], ["Cu", "2i", 0.3599, 0.3042, 0.3752], ["C", "2i", 0.0289, 0.4241, 0.6826], ["C", "2i", 0.0629, 0.6424, 0.9564], ["C", "2i", 0.0781, 0.3116, 0.1207], ["C", "2i", 0.0915, 0.0771, 0.8542], ["C", "2i", 0.1108, 0.5239, 0.3869], ["C", "2i", 0.1157, 0.5081, 0.8556], ["C", "2i", 0.1452, 0.1678, 0.0283], ["C", "2i", 0.1619, 0.9437, 0.7823], ["C", "2i", 0.2784, 0.9006, 0.8839], ["C", "2i", 0.3283, 0.9961, 0.0577], ["C", "2i", 0.4155, 0.8028, 0.4262], ["C", "2i", 0.4645, 0.2682, 0.6724], ["C", "2i", 0.4827, 0.4537, 0.7312], ["O", "2i", 0.2911, 0.1901, 0.5525], ["O", "2i", 0.298, 0.8601, 0.3711], ["O", "2i", 0.4352, 0.4888, 0.612], ["O", "2i", 0.455, 0.7982, 0.5627], ["O", "2i", 0.46, 0.4426, 0.1157], ["O", "2i", 0.4953, 0.7614, 0.1949]]}}, "measured": ["The calculation began from the structure of COD 4307151 (Inorganic Chemistry, 2007, doi:10.1021/ic061671m)."], "notes_on_the_results": {"notes": ["DFT reaches this structure both by itself and after a learned potential has taken the relaxation's first steps. No distortion of lower symmetry was looked for, except any that an order of spins or orbitals brings, so the crystal may be unstable against one.", "The lowest orders that were compared lie within 1 meV per magnetic atom of each other, so in this method the crystal would order only below about 10 K, if at all, unless other pairs of spins couple more strongly.", "Its volume ends 7% smaller than in the measured structure from which it began. The calculation leaves out thermal and zero-point expansion.", "Through its 2 N and 4 O, Cu shares an edge with 1 Cu. That count leaves out C.", "The strongest bonds, judged by their lengths, form separate Cu₂C₂₆O₁₂N₄H₂₀ groups, and the shortest contact between those is H–O at 1.69 Å. Between atoms other than H it is O–O at 2.67 Å.", "The magnetic order is undecided, since the lowest states are too close to rank with confidence.", "The band gap runs from the top of the valence bands at the zone-boundary point k = (0, 0, 0.5) in the majority spin to the bottom of the conduction bands at the zone-boundary point k = (0.5, 0, −0.5) in the other. The least direct gap within one spin lies at a point near k = (0.07, 0.4, −0.07). Here k is in the reciprocal axes of the conventional cell."]}, "run_times": {"relaxation_and_ground_state": ["The learned potential PET-MAD, first guess at the structure, which DFT may not use (64 atoms): 38 s on 4 vCPUs (Intel Xeon).", "r²SCAN+rVV10 single point, 24 runs: from 8 s (64 atoms, 12 k-points, light settings) to 43 s (64 atoms, 3×3×3 k-mesh, spin-polarised) on 16 vCPUs, summing to 6.4 min.", "r²SCAN+rVV10 relaxation, 5 runs (spin-polarised): from 22 s (64 atoms, 3×3×3 k-mesh, 2 steps) to 84 s (64 atoms, 3×3×3 k-mesh, 13 steps) on 16 vCPUs, summing to 4.5 min.", "r²SCAN+rVV10 single point with band energies, 2 runs (64 atoms, 64 k-points, spin-polarised): 95 s (bands at 96 k-points) and 2.1 min (bands at 44 k-points) on 16 vCPUs (Intel Xeon).", "Together these used 3.9 vCPU-hours."]}}